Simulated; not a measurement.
{"formula": "HgO", "space_group": "P3_221", "property": "shifts of the vibrations at Γ with pressure", "method": {"name": "harmonic modes at Γ, from force constants by displacements in r²SCAN+rVV10, in cells with 2% less and more volume, with the shape and atoms relaxed", "program": "The DFT code, with our own scripts for the modes and their slopes", "known_error": "In our tests on 14 insulators without moments, half of 62 measured slopes, all under 10 cm⁻¹ per GPa, were met within 0.4, and nine in ten within 1.1."}, "notes": ["A Grüneisen parameter is −d ln ν/d ln V, and a slope is that times the frequency over the bulk modulus, both at zero pressure and 0 K.", "Under 50 cm⁻¹ neither a Grüneisen parameter nor a slope counts as a value, since a small error in the forces can change them much.", "In our tests, two codes' Grüneisen parameters differed by up to 0.15 for lines above 170 cm⁻¹, and mostly by up to 0.4 for those from 90 to 150, and none under 90 was compared. For a line near 90 cm⁻¹ that pressure softens fast, they were −5.9 and −4.4.", "Polar modes are taken at their transverse frequencies.", "The values leave out spin–orbit coupling.", "The remaining notes are on the crystal's structure and ground state.", "The gap in r²SCAN+rVV10 is typically 20 to 30% too narrow, by our tests."], "structure": {"cell": {"a": 3.567, "c": 8.733}, "sites": [["Hg", "3a", 0.2426, 0, "2/3"], ["O", "3b", 0.5371, 0, "1/6"]], "relaxed_in": "r²SCAN+rVV10", "starting_structure": "a calculated one from the Materials Project"}, "values": {"highest_mode_slope_cm-1_per_GPa": -3.6, "highest_mode_gruneisen_parameter": -0.29, "least_gruneisen_parameter_of_modes_from_50_cm-1": -0.69, "modes": [{"frequency_cm-1": 41, "symmetry": "A2", "allowed_in": "infrared", "gruneisen_parameter": null, "slope_cm-1_per_GPa": null, "kinetic_energy_and_motion": "Hg 90%"}, {"frequency_cm-1": 54, "symmetry": "E", "allowed_in": "Raman and infrared", "gruneisen_parameter": 1.0, "slope_cm-1_per_GPa": 1.2, "kinetic_energy_and_motion": "Hg 96%"}, {"frequency_cm-1": 63, "symmetry": "A1", "allowed_in": "Raman", "gruneisen_parameter": -0.4, "slope_cm-1_per_GPa": -0.6, "kinetic_energy_and_motion": "Hg 99%"}, {"frequency_cm-1": 110, "symmetry": "E", "allowed_in": "Raman and infrared", "gruneisen_parameter": 0.7, "slope_cm-1_per_GPa": 1.8, "kinetic_energy_and_motion": "Hg 79%, O 21%"}, {"frequency_cm-1": 146, "symmetry": "A2", "allowed_in": "infrared", "gruneisen_parameter": 1.7, "slope_cm-1_per_GPa": 5.5, "kinetic_energy_and_motion": "O 93%"}, {"frequency_cm-1": 170, "symmetry": "E", "allowed_in": "Raman and infrared", "gruneisen_parameter": 0.35, "slope_cm-1_per_GPa": 1.3, "kinetic_energy_and_motion": "O 82%, Hg 18%"}, {"frequency_cm-1": 385, "symmetry": "A1", "allowed_in": "Raman", "gruneisen_parameter": -0.69, "slope_cm-1_per_GPa": -5.7, "kinetic_energy_and_motion": "O 99%; stretches Hg–O"}, {"frequency_cm-1": 444, "symmetry": "E", "allowed_in": "Raman and infrared", "gruneisen_parameter": -0.36, "slope_cm-1_per_GPa": -3.5, "kinetic_energy_and_motion": "O 91%; stretches Hg–O"}, {"frequency_cm-1": 565, "symmetry": "A2", "allowed_in": "infrared", "gruneisen_parameter": -0.32, "slope_cm-1_per_GPa": -3.9, "kinetic_energy_and_motion": "O 89%; stretches Hg–O"}, {"frequency_cm-1": 586, "symmetry": "E", "allowed_in": "Raman and infrared", "gruneisen_parameter": -0.29, "slope_cm-1_per_GPa": -3.6, "kinetic_energy_and_motion": "O 94%; stretches Hg–O"}], "bulk_modulus_GPa": 46, "percent_change_of_axes_for_1_percent_of_volume": {"a": 0.39, "c": 0.22}}, "measured": ["Measured on HgO (Pnma): bulk modulus 44 GPa (powder, high-pressure X-ray diffraction).", "Measured on HgO (Pnma): bulk modulus 44 GPa."], "ground_state": {"method": "r²SCAN+rVV10", "program": "dft", "energy_above_hull_meV_per_atom": 0, "magnetic_order": "none"}, "notes_on_the_results": {"notes": ["A separate calculation of its harmonic spectrum, by frozen waves, found no imaginary mode at its own wavevectors."]}, "run_times": {"this_property": ["r²SCAN+rVV10 relaxation in a fixed cell, 5 runs (6 atoms, 540 k-points): from 5 s (1 step) to 10 s (4 steps) on 16 vCPUs (AMD EPYC), summing to 38 s.", "r²SCAN+rVV10 finite-difference Γ-point phonons with their ground state, 3 runs (6 atoms, 144 k-points): 11 to 23 s each on 16 vCPUs (AMD EPYC), summing to 52 s.", "Together these used 24 vCPU-minutes."]}}